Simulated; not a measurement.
{"formula": "Rb2LiGa3F12", "space_group": "R-3m", "property": "relaxed structure and formation energy", "method": {"name": "r²SCAN", "program": "dft", "known_error": "On oxides and halides in our tests, it missed measured formation enthalpies by 0.07 eV per atom and volumes by 1% on average. Its competing phases and elements may have used any of our builds. Put on one zero, their energies agreed within 0.13 meV per atom in nine of ten, but about one magnetic run in fifty ended in another state."}, "notes": ["A learned potential took the relaxation's first steps, and DFT finished it. No distortion of lower symmetry was looked for, except any that an order of spins or orbitals brings, so the crystal may be unstable against one.", "The hull is built from a list of measured and predicted phases of these elements, in the same method. Most of those were relaxed by a learned potential and then loosely by DFT, which in a few left the potential's cell as it was.", "A label such as F1 counts that element's sites, in the structure's order.", "The formation energy is relative to bcc Rb, bcc Li, α-Ga and F₂ molecules.", "The gap of a halide in r²SCAN is typically 25 to 35% too narrow, by our tests."], "structure": {"cell": {"a": 7.212, "c": 17.223}, "sites": [["Rb", "6c", 0, 0, 0.3657], ["Li", "3a", 0, 0, 0], ["Ga", "9d", 0.5, 0, 0.5], ["F", "18h", 0.1292, 0.8708, 0.1877], ["F", "18h", 0.1355, 0.8645, 0.9366]], "relaxed_in": "r²SCAN", "before_relaxation": {"source": "a calculated one from the Alexandria database", "space_group": "R-3m", "cell": {"a": 7.357, "c": 17.461}, "sites": [["Rb", "6c", 0, 0, 0.3666], ["Li", "3a", 0, 0, 0], ["Ga", "9d", 0.5, 0, 0.5], ["F", "18h", 0.1296, 0.8704, 0.1873], ["F", "18h", 0.137, 0.863, 0.9368]]}}, "values": {"formation_energy_eV_per_atom": -3.019, "energy_above_hull_meV_per_atom": 8, "cohesive_energy_eV_per_atom": 4.25, "band_gap_eV": 6.43, "gap_is_direct": false, "least_direct_gap_eV": 6.54, "density_g_per_cm3": 3.95, "volume_Å3_per_atom": 14.37, "magnetic_order": "none", "dimensions_of_bonding": 3, "is_polar": false, "nearest_neighbours_Å": {"Ga–F": 1.82, "Li–F": 2.01, "Rb–F": 2.97}, "neighbours": {"Rb": "9 F (3 at 2.97, 3 at 3.21 and 3 at 3.46 Å) [9 more F at 3.67 to 3.70 Å]", "Li": "6 F at 2.01 Å [LiF₆ octahedron, angles 87 to 93°]", "Ga": "6 F (2 at 1.82 and 4 at 1.93 Å) [GaF₆ octahedron, angles 87 to 93°]", "F1": "2 Ga at 1.93 Å (139° apart) and 2 Rb at 3.21 and 3.46 Å", "F2": "1 Ga at 1.82 Å, 1 Li at 2.01 Å and 1 Rb at 2.97 Å"}, "shortest_distances_of_other_pairs_Å": {"Li–Ga": 3.55, "Ga–Ga": 3.61}, "lowest_mixture_of_other_formulas": [{"formula": "RbGaF4", "space_group": "Pmmn", "share_of_atoms": 0.667, "formation_energy_eV_per_atom": -3.024, "structure_is_by_analogy": true}, {"formula": "LiGaF4", "space_group": "P2_1/c", "share_of_atoms": 0.333, "formation_energy_eV_per_atom": -3.013, "structure_is_by_analogy": true}], "energy_above_that_mixture_meV_per_atom": 1}, "notes_on_the_results": {"notes": ["Through its 6 F, Li shares corners with 6 Ga. Through its 6 F, Ga shares corners with 2 Li and 4 Ga (Ga–F–Ga 139°). That count leaves out Rb.", "The crystal lies 8 meV per atom above another structure of this formula, one built by analogy with a form of Rb₂LiMn₃F₁₂, in space group P-1. That structure has a formation energy of −3.027 eV per atom and 13.9 Å³ per atom, and is listed with 36 atoms in its primitive cell. On its own mesh of k-points, that structure's gap is 6.4 eV in r²SCAN.", "The relaxed crystal is itself among the listed phases, one from Alexandria.", "No moments survive from a start with parallel spins.", "The band gap is indirect, from a point near k = (0.28, 0, 1.28) to Γ. The least direct gap lies at Γ. Here k is in the reciprocal axes of the conventional cell."]}, "run_times": {"relaxation_and_ground_state": ["The learned potential PET-MAD, first guess at the structure, which DFT may not use (18 atoms): 13 s on 4 vCPUs (AMD EPYC).", "r²SCAN single point, 2 runs (18 atoms): 10 s (175 k-points) and 13 s (50 k-points, spin-polarised) on 4 vCPUs.", "r²SCAN relaxation (18 atoms, 50 k-points, 5 steps): 20 s on 4 vCPUs (Intel Xeon Platinum 8488C).", "r²SCAN single point with band energies, 2 runs (18 atoms, 50 k-points): 9 s (bands at 14 k-points) and 11 s (bands at 33 k-points) on 4 vCPUs (AMD EPYC).", "Together these used 5.1 vCPU-minutes."]}}